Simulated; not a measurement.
{"formula": "CuSeF", "space_group": "C2/m", "property": "band gap", "method": {"name": "HSE06, without phonons or spin–orbit coupling", "program": "dft", "known_error": "We have no test on such magnets, and in our tests on 44 magnetic insulators of 3d metals HSE06 missed the measured gap by 0.7 eV on average."}, "notes": ["Whether the gap is direct is judged in the zone of the magnetic cell, which is twice as large as the crystal's primitive cell and folds its bands.", "The remaining notes are on the crystal's structure and ground state.", "Without a U, r²SCAN+rVV10 can turn an insulating oxide or halide with moments into a metal."], "caution": "The crystal's structure or ground state is in some doubt; see the notes after the results.", "values": {"band_gap_eV": 0.26, "gap_type": "indirect", "least_direct_gap_eV": 1.37, "sizes_of_the_largest_moments_within_atomic_spheres_μB": {"Cu": 0.44, "Se": 0.22}}, "structure": {"cell": {"a": 10.19, "b": 3.186, "c": 6.666, "beta": 118.82}, "sites": [["Cu", "4i", 0.0908, 0, 0.3851], ["Se", "4i", 0.436, 0, 0.1057], ["F", "4i", 0.3118, 0, 0.4012]], "relaxed_in": "r²SCAN+rVV10", "starting_structure": "a calculated one from the Alexandria database"}, "ground_state": {"method": "r²SCAN+rVV10", "program": "dft", "energy_above_hull_meV_per_atom": 84, "band_gap_eV": 0.0, "magnetic_order": "antiferromagnetic"}, "notes_on_the_results": {"notes": ["The remaining notes are on the crystal's structure and ground state.", "DFT often gives a metal weak moments that the real one lacks, so this one's may not be real."]}, "run_times": {"this_property": ["HSE06 single point with band energies, 3 runs (12 atoms, 108 k-points, spin-polarised): from 70 s (bands at 6 k-points) to 1.7 min (bands at 14 k-points) on 16 vCPUs, summing to 4.3 min.", "PBEsol+U single point (12 atoms, 18 k-points, spin-polarised): 12 s on 4 vCPUs (Intel Xeon Platinum 8259CL).", "HSE06 single point (12 atoms, 108 k-points, spin-polarised): 2.4 min on 16 vCPUs (Intel Xeon 6975P-C).", "Together these used 1.8 vCPU-hours."]}}